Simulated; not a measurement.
{"formula": "Fe4O3F5", "space_group": "Cmcm", "property": "band gap and magnetic moments under pressure", "method": {"name": "r²SCAN+U (U = 2.5 eV on Fe), from cells of slightly less and more volume with the shape and atoms relaxed, at 0 K", "program": "dft", "known_error": "In our tests of r²SCAN on nine mostly stiff crystals without moments, the gap's dE/d ln V was on average 1.0 eV from the measured one and its dE/dP 7 meV per GPa, though a soft crystal's error per GPa can be many times that, and those tests say nothing of a magnet's slopes."}, "notes": ["The remaining notes are on the crystal's structure and ground state.", "In our tests on five chlorides and bromides, the gap in r²SCAN with a U was up to 1.5 eV too narrow. We have tested no fluoride, whose gap may be several eV too narrow.", "r²SCAN+U can choose the wrong magnetic order, or give one to a crystal that really has none."], "caution": "Some of these results are doubtful; see the notes after them.", "values": {"gap_slope_with_pressure_meV_per_GPa": -5.8, "gap_slope_with_log_volume_eV": 0.85, "least_direct_gap_slope_with_log_volume_eV": 0.68, "log_moment_slope_with_log_volume": 0.12, "hydrostatic_bulk_modulus_GPa": 145}, "structure": {"cell": {"a": 6.929, "b": 6.402, "c": 12.182}, "sites": [["Fe", "4a", 0, 0, 0], ["Fe", "4c", 0, 0.0298, 0.25], ["Fe", "8f", 0, 0.4894, 0.1183], ["O", "4c", 0, 0.3257, 0.25], ["O", "8f", 0, 0.296, 0.5026], ["F", "4c", 0, 0.7162, 0.25], ["F", "16h", 0.2037, 0.005, 0.1201]], "relaxed_in": "r²SCAN+U (U = 2.5 eV on Fe)", "starting_structure": "a calculated one from the Materials Project"}, "ground_state": {"method": "r²SCAN+U", "program": "dft", "energy_above_hull_meV_per_atom": 38, "band_gap_eV": 1.06, "magnetic_order": "ferrimagnetic"}, "notes_on_the_results": {"notes": ["With 2% less and more volume (steps of 0.02 in ln V), and the shape and atoms relaxed, in the same magnetic order, the pressure changes by +3.05 and −2.76 GPa, which is a bulk modulus of 145 GPa. Each 1% of volume changes a by 0.45%, b by 0.28% and c by 0.27%.", "The r²SCAN+U gap changes by −16 meV when squeezed and by +18 meV when stretched, so dE/d ln V is 0.85 eV and dE/dP is −5.8 meV per GPa.", "The least direct gap changes by −12 meV when squeezed and by +15 meV when stretched, so its dE/d ln V is 0.68 eV and its dE/dP is −4.7 meV per GPa.", "The integral of the spin density's size, which is 1.46 μB per atom, changes by −0.24% when squeezed and by +0.24% when stretched, so d ln m/d ln V is 0.12. The net moment doesn't change.", "A slope of under 1 eV in the volume is within the method's error, so even its sign is unsure."]}, "run_times": {"this_property": ["r²SCAN+U relaxation in a fixed cell, 6 runs (24 atoms, 144 k-points, spin-polarised): from 26 s to 86 s (both of those: 4 steps) on 16 vCPUs, summing to 5.8 min.", "r²SCAN+U single point with band energies, 3 runs (24 atoms, 144 k-points, bands at 29 k-points, spin-polarised): 29 s to 1.8 min each on 16 vCPUs (Intel Xeon), summing to 2.9 min.", "Together these used 2.3 vCPU-hours."]}}